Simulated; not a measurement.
{"formula": "MgSnAs2", "space_group": "I-42d", "property": "point defect", "of": {"defect": "Sb on Sn's site"}, "method": {"name": "DD-RSH-CAM supercell at one k-point, with the atoms held where r²SCAN+rVV10 left them after a search in PBEsol, and corrected for its size", "program": "VASP 6.6.1, with our DFT code for the band gap and the permittivities, and pydefect 0.10.1 for the correction", "known_error": "Seventeen donors' levels were 0.19 eV from measured ones on average, but the six deeper than 0.1 eV were 0.4 off and the worst 1.7."}, "notes": ["Charges from +1 to −1 were calculated, in a supercell of 48 atoms whose images lie 11.3 Å apart. There, at one mean-value k-point, away from Γ, VASP relaxed nine defect structures with PBEsol, and then, with r²SCAN+rVV10, the best at each charge that the defect held. A relaxation stops, often at its first step in the second functional, once it is predicted to gain under 4 meV more in the first or 8 meV in the second, and that gain is counted. One that runs out of steps may have up to 50 meV left. The size correction (after Kumagai and Oba) uses a static permittivity of 11.7 to 12.5 by axis.", "Only the nearest neighbours are listed, so longer bonds may be left out."], "caution": "The crystal's structure or ground state is in some doubt; see the notes after the results.", "structure": {"cell": {"a": 6.072, "c": 11.871}, "sites": [["Mg", "4a", 0, 0, 0], ["Sn", "4b", 0, 0, 0.5], ["As", "8d", 0.2499, 0.25, 0.125]], "relaxed_in": "r²SCAN+rVV10", "starting_structure": "a calculated one from the Materials Project"}, "values": {"host_band_gap_eV": 1.46, "stable_charges": [1, 0], "transition_levels": [{"charges": "+1/0", "above_valence_band_eV": 1.4, "below_conduction_band_eV": 0.06}]}, "ground_state": {"method": "r²SCAN+rVV10", "program": "our DFT code", "energy_above_hull_meV_per_atom": 0, "magnetic_order": "none"}, "notes_on_the_results": {"notes": ["VASP then ran DD-RSH-CAM on three of the defect's structures and on the perfect cell, with the atoms held. Those are the states that were stable in r²SCAN or might become so, and the hybrid hasn't tested any other charge. The valence-band top is the perfect cell's highest level, moved by r²SCAN's step from its k-point to the true top, and the gap of 1.5 eV is DD-RSH-CAM's by our DFT code. These values leave out spin–orbit coupling, which narrows the ground state's gap by 0.07 eV. DD-RSH-CAM's share of exact exchange falls from 100% at short range to 10% at long range, which is the inverse of the crystal's electronic permittivity, and is half way between at 0.4 Å.", "As the Fermi level rises through the gap, the defect's charge goes from +1 to 0. (+1/0) lies 1.40 eV above the valence-band top and 0.06 eV below the conduction-band bottom. No negative state was found to be stable in the gap (though the crossing (0/−1) lies only 0.32 eV inside the conduction band).", "Counting from the valence-band top, the study from r²SCAN+rVV10's energies, in HSE06's gap of 1.3 eV, has (+1/0) at 1.11 eV. That puts (+1/0) 0.18 eV below HSE06's conduction-band bottom.", "At a charge of +1, it has 4 As at 2.61 Å, where Sn had 4 As at 2.61 Å. At a charge of 0, with one unpaired electron and 81% of the atoms' spin on four As and one Sb, it has 4 As at 2.69 Å, where Sn had 4 As at 2.61 Å.", "The remaining notes are on the crystal's structure and ground state.", "At its size, the gap in r²SCAN+rVV10 is typically 20 to 40% too narrow, by our tests, and can be under half the real one."]}, "run_times": {"this_property": ["Our DFT code, r²SCAN DFPT permittivity and Born charges with their ground state (8 atoms, 5×5×5 k-mesh, 9×9×9 k-mesh for the density and further k-points of its own for the field's response): 2.4 min on 4 vCPUs (Intel Xeon 6975P-C).", "Our DFT code, RPA@r²SCAN dielectric matrix at one q-point with its ground state (8 atoms, 4 k-points, 913 empty bands, 150 eV screening cutoff): 28 s on 16 vCPUs (Intel Xeon).", "Our DFT code, DD-RSH-CAM single point (8 atoms, 75 k-points): 52 s on 16 vCPUs (Intel Xeon).", "Our DFT code, DD-RSH-CAM's screened stand-in single point with band energies (8 atoms, 75 k-points, bands at 2 k-points): 77 s on 16 vCPUs (AMD EPYC).", "Our DFT code, r²SCAN single point, 2 runs (8 atoms): 5 s (75 k-points) and 12 s (200 k-points) on 4 vCPUs.", "Our DFT code, r²SCAN single point with band energies, 3 runs (8 atoms): from 8 s (5×5×5 k-mesh, bands at 4 k-points) to 23 s (75 k-points, bands at 49 k-points) on 4 vCPUs, summing to 48 s.", "Our DFT code, HSE06 single point with band energies (8 atoms, 75 k-points, bands at 2 k-points): 52 s on 16 vCPUs (AMD EPYC).", "Our DFT code, r²SCAN DFPT Γ-point phonons, permittivity and Born charges with their ground state (8 atoms, 5×5×5 k-mesh, 9×9×9 k-mesh for the density and further k-points of its own for the field's response): 73 s on 16 vCPUs (AMD EPYC).", "pydefect, finite-size charge corrections, 14 runs: 2 to 3 s each on 4 vCPUs, summing to 36 s.", "Its runs, timed or not, include those on the perfect crystal, and the semilocal search for the defect's structures."]}}